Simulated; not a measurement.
{"formula": "LiTaF6", "space_group": "R-3", "property": "point defect", "of": {"defect": "interstitial F"}, "method": {"name": "DD-RSH-CAM supercell at one k-point, with the atoms held where r²SCAN left them after a search in PBEsol, and corrected for its size", "program": "VASP 6.6.1, with our DFT code for the band gap and the permittivities, and pydefect 0.10.1 for the correction"}, "notes": ["Charges from +1 to −1 were calculated, in a supercell of 64 atoms whose images lie 10.4 Å apart. There, at one mean-value k-point, away from Γ, VASP relaxed nine defect structures with PBEsol, and then, with r²SCAN, the best at each charge that the defect held. A relaxation stops, often at its first step in the second functional, once it is predicted to gain under 4 meV more in the first or 8 meV in the second, and that gain is counted. One that runs out of steps may have up to 50 meV left. The size correction (after Kumagai and Oba) uses a static permittivity of 6.0 to 6.3 by axis.", "Each charge's spin was chosen at a k-point that splits degenerate levels, and in PBEsol unless another came close there, so a higher one may be the true one. Only its likeliest places were calculated, so a lower one may have been missed. Only the nearest neighbours are listed, so longer bonds may be left out.", "The remaining notes are on the crystal's structure and ground state.", "The gap of a halide in r²SCAN is typically 25 to 35% too narrow, by our tests.", "With spin–orbit coupling a gap in r²SCAN is usually too narrow, so it needn't be nearer the real one than the gap without."], "caution": "Some of these results are doubtful; see the notes after them.", "structure": {"cell": {"a": 5.205, "c": 13.618}, "sites": [["Li", "3a", 0, 0, 0], ["Ta", "3b", 0, 0, 0.5], ["F", "18f", 0.0088, 0.4023, 0.2475]], "relaxed_in": "r²SCAN", "starting_structure": "a calculated one from the Materials Project"}, "values": {"host_band_gap_eV": 13.02, "stable_charges": [1, 0, -1], "transition_levels": [{"charges": "+1/0", "above_valence_band_eV": 3.34, "below_conduction_band_eV": 9.69}, {"charges": "0/-1", "above_valence_band_eV": 5.92, "below_conduction_band_eV": 7.1}]}, "ground_state": {"method": "r²SCAN", "program": "our DFT code", "energy_above_hull_meV_per_atom": 0, "magnetic_order": "none"}, "notes_on_the_results": {"notes": ["VASP then ran DD-RSH-CAM on three of the defect's structures and on the perfect cell, with the atoms held. Those are the states that were stable in r²SCAN or might become so, and the hybrid hasn't tested any other charge. The valence-band top is the perfect cell's highest level, moved by r²SCAN's step from its k-point to the true top, and the gap of 13.0 eV is DD-RSH-CAM's by our DFT code. These values leave out spin–orbit coupling, which narrows the ground state's gap by 0.15 eV. DD-RSH-CAM's share of exact exchange falls from 100% at short range to 47% at long range, which is the inverse of the crystal's electronic permittivity, and is half way between at 0.3 Å. Where a band edge is made of d levels whose shell isn't full, DD-RSH-CAM's gap can be far too wide: by 1 to 3 eV in the monoxides from MnO to NiO (Liu et al., 2020, J. Phys.: Condens. Matter 32, 015502). In our tests it is 0.7 eV too wide in TiO₂, whose shell is empty, and in LiCoO₂, whose cobalt has no moment, it is 6.5 eV where HSE06 gives 4.2.", "As the Fermi level rises through the gap, the defect's charge goes from +1 to 0, then −1. (+1/0) lies 3.34 eV above the valence-band top and 9.69 eV below the conduction-band bottom. (0/−1) lies 5.92 eV above the valence-band top and 7.10 eV below the conduction-band bottom.", "Counting from the valence-band top, the study from r²SCAN's energies, in HSE06's gap of 8.6 eV, has (+1/0) at 1.44 eV; (0/−1) at 3.28 eV. That puts (+1/0) 7.17 eV and (0/−1) 5.33 eV below HSE06's conduction-band bottom.", "At a charge of −1, it has 1 Ta at 1.93 Å. At a charge of 0, with one unpaired electron and 95% of the atoms' spin on two F, it has 2 F at 1.94 to 2.29 Å and 1 Ta at 2.07 Å, and one F atom has moved 0.8 Å away from it. At a charge of +1, it has 2 F at 1.70 Å.", "At a charge of +1, DD-RSH-CAM leaves a force of 1.9 eV/Å, net of any in the perfect cell, on an atom, so that state might gain up to some tenths of an eV by relaxing.", "In the study in r²SCAN, the last hole at a charge of +1 is bound hardly more deeply, if at all, than one that traps itself in the perfect crystal, which gains 2.19 eV with its self-interaction avoided. So it may belong or pass to the host, and that charge may not be stable."], "on_the_method": {"known_error": "This sort of defect wasn't checked systematically, but donors' levels deeper than 0.1 eV were 0.4 eV from measured ones on average, and anion vacancies' 0.2 eV."}}, "run_times": {"this_property": ["Our DFT code, r²SCAN DFPT permittivity and Born charges with their ground state (8 atoms, 98 k-points, further k-points of its own for the field's response): 7 s on 16 vCPUs (AMD EPYC).", "Our DFT code, RPA@r²SCAN dielectric matrix at one q-point with its ground state (8 atoms, 4 k-points, 956 empty bands, 150 eV screening cutoff): 4 s on 16 vCPUs (AMD EPYC).", "Our DFT code, DD-RSH-CAM single point (8 atoms, 4×4×4 k-mesh): 18 s on 16 vCPUs (AMD EPYC).", "Our DFT code, DD-RSH-CAM's screened stand-in single point with band energies (8 atoms, 4×4×4 k-mesh, bands at 1 k-point): 22 s on 16 vCPUs (AMD EPYC).", "Our DFT code, r²SCAN single point (8 atoms, 98 k-points): 5 s on 4 vCPUs (AMD EPYC).", "Our DFT code, HSE06 single point with band energies (8 atoms, 4×4×4 k-mesh, bands at 1 k-point): 12 s on 16 vCPUs (AMD EPYC).", "Our DFT code, r²SCAN single point with band energies (8 atoms, 6×6×6 k-mesh, bands at 4 k-points): 6 s on 4 vCPUs (AMD EPYC).", "Our DFT code, r²SCAN DFPT Γ-point phonons, permittivity and Born charges with their ground state (8 atoms, 98 k-points, further k-points of its own for the field's response): 13 s on 16 vCPUs (AMD EPYC).", "pydefect, finite-size charge corrections, 11 runs: 2 to 3 s each on 4 vCPUs, summing to 26 s.", "Its runs, timed or not, include those on the perfect crystal, and the semilocal search for the defect's structures."]}}